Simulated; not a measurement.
{"formula": "ZrB12", "space_group": "Fm-3m", "property": "plasma frequency and Fermi velocity", "method": {"name": "r²SCAN", "program": "The DFT code and BoltzTraP2 26.3.1", "known_error": "In our tests on 28 metals, its plasma frequencies missed the measured ones by 13% in the median and were mostly too high, most of all in the magnets Fe and FeSn, at 1.7 and 2.6 times the measured."}, "notes": ["BoltzTraP2 interpolated the bands from 455 irreducible k-points. The sums over the Fermi surface are at 300 K, without spin–orbit coupling. The plasma frequency is Drude's, unscreened. All electrons are taken to have one mean free path λ, which isn't calculated. Correlations that make electrons heavier are left out."], "structure": {"cell": {"a": 7.393}, "sites": [["Zr", "4a", 0, 0, 0], ["B", "48i", 0.5, 0.1696, 0.1696]], "relaxed_in": "r²SCAN", "starting_structure": "a measured one from the Crystallography Open Database"}, "values": {"plasma_frequency_eV": 6.67, "rms_fermi_velocity_1e5_m_per_s": 11.9, "resistivity_times_mean_free_path_1e-16_ohm_m2": 13.1}, "measured": ["The measured plasma energy is 5.5 eV, at 25 K, by infrared reflectivity and ellipsometry, on a single crystal (Teyssier et al., arXiv:0806.3850, 2008).", "Measured: plasma energy 5.5 eV (25 K, fit to reflectivity and ellipsometry)."], "ground_state": {"method": "r²SCAN", "program": "dft", "energy_above_hull_meV_per_atom": 17, "magnetic_order": "none"}, "run_times": {"this_property": ["r²SCAN single point with band energies, 2 runs (13 atoms, 432 k-points): 3 s (bands at 35 k-points) and 4 s (bands at 73 k-points) on 4 vCPUs (AMD EPYC).", "r²SCAN single point with band energies, 5 runs (13 atoms, 432 k-points): from 2 s to 5 s (both of those: bands at 320 k-points) on 16 vCPUs, summing to 19 s.", "BoltzTraP2, band interpolation and Boltzmann transport, 4 runs (13 atoms): from 7 s (2 bands, 35 irreducible k-points) to 10 s (3 bands, 195 irreducible k-points) on 4 vCPUs (AMD EPYC), summing to 34 s.", "Together these used 7.8 vCPU-minutes."]}}